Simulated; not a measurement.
{"formula": "Rb6AuI2Cl3", "space_group": "C2/m", "property": "electric field gradients and quadrupole couplings", "method": {"name": "r²SCAN+rVV10", "program": "dft", "known_error": "These runs use's own PAW data, which differ from the ground state's."}, "notes": ["The gradients are for atoms at rest. Vzz is the tensor's principal value of largest size. A coupling is the size of eQVzz/h, for the isotope's tabulated quadrupole moment Q (Stone, IAEA, INDC(NDS)-0833, 2021). A site's number counts its element's sites in the structure's order.", "Spin–orbit coupling is left out, which can move the gradients at and beside Au and I. In our tests it moved some heavy elements' by next to nothing, and Bi's in Bi₂Se₃ by over half.", "The remaining notes are on the crystal's structure and ground state.", "In our tests on compounds of Rh, Ir, Pd, Pt or Au with oxygen or a halogen, the gap in r²SCAN+rVV10 was typically 30 to 50% narrower than HSE06's, which may itself be too wide."], "values": {"sites": {"Rb1": {"Vzz_1e21_V_per_m2": 0.38, "asymmetry": 0.76, "isotope": "87Rb", "quadrupole_coupling_size_MHz": 1.24, "highest_NQR_line_MHz": 0.679}, "Rb2": {"Vzz_1e21_V_per_m2": 1.33, "asymmetry": 0.26, "isotope": "87Rb", "quadrupole_coupling_size_MHz": 4.3, "highest_NQR_line_MHz": 2.17}, "Rb3": {"Vzz_1e21_V_per_m2": -1.2, "asymmetry": 0.16, "isotope": "87Rb", "quadrupole_coupling_size_MHz": 3.86, "highest_NQR_line_MHz": 1.94}, "Au": {"Vzz_1e21_V_per_m2": 3.12, "asymmetry": 0.42, "Vzz_axis": "at 48° to its shortest bond (to Rb)", "isotope": "197Au", "quadrupole_coupling_size_MHz": 41.2, "highest_NQR_line_MHz": 21.2}, "I": {"Vzz_1e21_V_per_m2": 3.37, "asymmetry": 0.44, "isotope": "127I", "quadrupole_coupling_size_MHz": 56.0, "highest_NQR_line_MHz": 16.2}, "Cl1": {"Vzz_1e21_V_per_m2": -0.9, "asymmetry": 0.12, "isotope": "35Cl", "quadrupole_coupling_size_MHz": 1.78, "highest_NQR_line_MHz": 0.89}, "Cl2": {"Vzz_1e21_V_per_m2": -0.7, "asymmetry": 0.13, "isotope": "35Cl", "quadrupole_coupling_size_MHz": 1.38, "highest_NQR_line_MHz": 0.694}}}, "structure": {"cell": {"a": 21.171, "b": 4.826, "c": 9.727, "beta": 103.97}, "sites": [["Rb", "4i", 0.1596, 0, 0.6001], ["Rb", "4i", 0.1693, 0, 0.0633], ["Rb", "4i", 0.4929, 0, 0.2553], ["Au", "2a", 0, 0, 0], ["I", "4i", 0.334, 0, 0.6685], ["Cl", "2c", 0, 0, 0.5], ["Cl", "4i", 0.3323, 0, 0.1658]], "relaxed_in": "r²SCAN+rVV10", "starting_structure": "a calculated one from the Alexandria database"}, "ground_state": {"method": "r²SCAN+rVV10", "program": "dft", "energy_above_hull_meV_per_atom": 35, "magnetic_order": "none"}, "notes_on_the_results": {"notes": ["By Löwdin's projections in the DFT code, Au's d orbitals hold 9.96 electrons, and dxy + dx²−y² − (dxz + dyz)/2 − dz² is 0.00, with z along the axis of Vzz. These counts move charge from anions to cations, so they compare only between sites with like neighbours, and to about 0.03 electron. A positive imbalance makes Vzz more positive, but uneven p orbitals, which aren't counted, often outweigh it.", "The gradient at Au is less sure than the known error says. Those of linear gold(I) were 11 to 38% too small, and those of square-planar gold(III) up to 1.9 mm/s off, most of all where the measured one is near zero."]}, "run_times": {"this_property": ["r²SCAN+rVV10 single point with electric field gradients (12 atoms, 96 k-points): 32 s on 4 vCPUs (Intel Xeon).", "r²SCAN+rVV10 single point (12 atoms, 96 k-points): 15 s on 16 vCPUs (Intel Xeon).", "Together these used 6.1 vCPU-minutes."]}}